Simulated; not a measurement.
{"formula": "HfS2", "space_group": "P-3m1", "property": "point defect", "of": {"defect": "interstitial Hf"}, "method": {"name": "r²SCAN+rVV10 supercell at one k-point, searched from several starting structures in PBEsol, corrected for its size, and set against HSE06's band edges, with the energies of the states that are stable or nearly so from a larger supercell of 108 atoms", "program": "VASP 6.6.1, with our DFT code for the band edges and the permittivity, and pydefect 0.10.1 for the correction", "known_error": "This sort of defect wasn't checked systematically, but donors' levels deeper than 0.1 eV were 0.4 eV from measured ones on average, and anion vacancies' 0.6 eV; formation energies were 0.5 eV off for Schottky and Frenkel pairs, nearly all in halides, and a like calculation of neutral oxygen vacancies was 0.8 eV off; those tests had no larger supercell."}, "notes": ["Charges from +4 to +2 were calculated, in a supercell of 54 atoms whose images lie 10.9 Å apart. There, at one mean-value k-point, away from Γ, VASP relaxed eight defect structures with PBEsol, and then, with r²SCAN+rVV10, the best at each charge that the defect held. A relaxation stops, often at its first step in the second functional, once it is predicted to gain under 4 meV more in the first or 8 meV in the second, and that gain is counted. One that runs out of steps may have up to 50 meV left. The size correction (after Kumagai and Oba) uses a static permittivity of 5 to 36 by axis.", "The remaining notes are on the crystal's structure and ground state.", "The gap in r²SCAN+rVV10 is typically 20 to 30% too narrow, by our tests."], "caution": "Some of these results are doubtful; see the notes after them.", "values": {"host_band_gap_eV": 1.86, "stable_charges": [4, 3, 2, 1, 0], "further_charges_may_be_stable": true, "transition_levels": [{"charges": "+4/+3", "above_valence_band_eV": 1.23, "below_conduction_band_eV": 0.63}, {"charges": "+3/+2", "above_valence_band_eV": null, "below_conduction_band_eV": null}, {"charges": "+2/+1", "above_valence_band_eV": null, "below_conduction_band_eV": null}, {"charges": "+1/0", "above_valence_band_eV": null, "below_conduction_band_eV": null}], "formation_energy_with_fermi_level_at_valence_band_top_eV": {"+4": -4.87, "+3": -3.63, "+2": null, "+1": null, "0": null}, "formation_energy_with_fermi_level_in_mid_gap_eV": -1.15, "growth_for_these_energies": {"favours_the_defect": "most", "chemical_potentials_from_elements_at_0_K_eV": {"Hf": -1.69}, "in_equilibrium_with": ["solid Hf₅S₈ (structure by analogy)"]}, "opposite_growth": {"chemical_potentials_from_elements_at_0_K_eV": {"Hf": -5.11}, "in_equilibrium_with": ["solid HfS₃ from the Materials Project"], "adds_to_formation_energy_eV": 3.42}, "unpaired_electrons": {"+4": 0, "+3": 1, "+2": 0}}, "structure": {"cell": {"a": 3.63, "c": 5.88}, "sites": [["Hf", "1a", 0, 0, 0], ["S", "2d", "1/3", "2/3", 0.2445]], "relaxed_in": "r²SCAN+rVV10", "starting_structure": "a calculated one from the Materials Project"}, "ground_state": {"method": "r²SCAN+rVV10", "program": "our DFT code", "energy_above_hull_meV_per_atom": 0, "magnetic_order": "none"}, "notes_on_the_results": {"notes": ["Aligned by the mean electrostatic potential, HSE06's valence-band top lies 0.30 eV below r²SCAN+rVV10's, and its conduction-band bottom 0.20 eV above r²SCAN+rVV10's, whose gap is 1.35 eV with the supercell's settings. These values leave out spin–orbit coupling, which hardly changes the ground state's gap. Unless it is said below, a deep level stays put while those edges move, so its depth changes by that edge's shift.", "With r²SCAN+rVV10, VASP also relaxed the states that are stable or nearly so in a larger supercell, of 108 atoms whose images lie 13.9 Å apart, and corrected them likewise. That changed their energies by +1.25 eV at +4, +0.75 eV at +3 and +0.40 eV at +2. The results include those changes, while the structures, the relaxation that follows a capture and any other state's energy are the first cell's. Counting from the valence-band top, the first cell alone gave (+4/+3) at 1.73 eV; (+3/+2) at 1.74 eV; (+2/+1) shallow, about 0.095 eV from the conduction-band bottom by a hydrogen-like model; (+1/0) shallow, about 0.024 eV from the conduction-band bottom by a hydrogen-like model. Not all of that is settled. A still larger cell might move (+4/+3), (+3/+2) and the formation energy by up to as much again, either way.", "The level (+2/+1) is shallow: no supercell had that charge, and a hydrogen-like model with a calculated band mass of 0.63 free-electron masses binds it by roughly 0.095 eV. The level (+1/0) is shallow: no supercell had that charge, and a hydrogen-like model with a calculated band mass of 0.63 free-electron masses binds it by roughly 0.024 eV. At a charge of +3 and +2 the electron has a wide orbital made of the band's own states, so that electron's energy is counted from the conduction-band bottom, and moves with it from r²SCAN to HSE06. It isn't clear whether one of its orbitals shifts with a band edge from r²SCAN to HSE06, which leaves its level (+3/+2) unsettled.", "At a charge of +4, it has 6 S at 2.53 Å. At a charge of +3, with one unpaired electron and 33% of the atoms' spin on one Hf, it has 6 S at 2.55 Å. At a charge of +2, it has 6 S at 2.56 Å.", "From its element at 0 K, whatever else that would form, it costs 1.69 eV less.", "The following capture's numbers are only for information, and aren't settled, since a carrier has a wide orbital, which so small a cell confines. At a charge of +3 the defect can capture a hole from the valence-band top, which frees 1.23 eV. The atoms then move, by 2.4 amu^½ Å in mass-weighted distance, and give 0.42 eV to phonons, so the emission peaks at 0.81 eV. Of that relaxation, 0.27 eV is the correction for the cell's size, mostly for the ions' polarisation beyond it. The motion and its forces are only those within the cell. By the forces that set off that motion, the phonons' mean energy is 31 meV, and so the Huang–Rhys factor is 14. That makes the band 0.27 eV wide at half its height in the cold, and 0.37 eV at 300 K. The two states' parabolas cross 0.39 eV up, which is the classical barrier to capture without light. Any error in HSE06's gap passes into these energies.", "Where Hf has a partly filled d or f shell, its levels are less sure, since r²SCAN misplaces such a shell. No run was made at a charge of +1 and 0, so a deeper state there isn't ruled out. No run was made at a negative charge, since the search stops where PBEsol shows no level of the defect's own for more electrons, so such a state isn't ruled out.", "These numbers aren't settled, and are only for information. With the Fermi level at the valence-band top, the formation energy came out at −2.25 eV at a charge of +2, −0.49 eV at +1 and 1.35 eV at 0. Counted from the valence-band top, the runs put the level (+3/+2) at 1.38 eV, the level (+2/+1) at 1.76 eV and the level (+1/0) at 1.83 eV.", "With the Fermi level less than 1.22 eV above the valence-band top its energy is below zero, so it would form until it had pushed the Fermi level back.", "Each charge's spin was chosen in PBEsol, at a k-point that splits degenerate levels, so a higher one may be the true one. At a charge of +4 the larger supercell changed the energy by far more than is usual, so the two cells may have relaxed to different structures, and the energies and levels there are less sure. The capture's numbers may then be far off, since its energy includes that change, and its relaxation is the first cell's. Only the nearest neighbours are listed, so longer bonds may be left out.", "The remaining notes are on the crystal's structure and ground state.", "Only estimates put some other structures of this formula higher, so one may still be lower. They rest on stored DFT results in our DFT code's r²SCAN, shifted by a fit to the scale of our DFT code's r²SCAN+rVV10. Only the shift depends on structures that a learned potential relaxed."]}, "run_times": {"this_property": ["Our DFT code, r²SCAN single point, 2 runs (3 atoms): 3 s (196 k-points) and 5 s (700 k-points) on 4 vCPUs (AMD EPYC).", "Our DFT code, r²SCAN single point with band energies, 3 runs (3 atoms): from 4 s (320 k-points, bands at 4 k-points) to 6 s (196 k-points, bands at 119 k-points) on 4 vCPUs (AMD EPYC), summing to 15 s.", "Our DFT code, HSE06 single point with band energies (3 atoms, 288 k-points, bands at 4 k-points): 27 s on 16 vCPUs (AMD EPYC).", "Our DFT code, r²SCAN DFPT Γ-point phonons, permittivity and Born charges with their ground state (3 atoms, 288 k-points, 288-point k-mesh for the density and further k-points of its own for the field's response): 22 s on 4 vCPUs (AMD EPYC).", "pydefect, finite-size charge corrections, 16 runs: 2 to 4 s each on 4 vCPUs, summing to 46 s.", "Its runs, timed or not, include those on the perfect crystal, and any on an element, but not those behind its hull of competing phases."]}}